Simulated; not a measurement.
{"formula": "Ta3Fe5B2", "space_group": "P4/mbm", "property": "a calculation that gave no result", "of": {"calculation": "magnetocrystalline anisotropy", "settings": {"functional": "r2SCAN", "self-consistent": false}}, "method": {"name": "magnetocrystalline anisotropy, for the crystal as relaxed in r²SCAN", "program": "dft"}, "notes": ["The remaining notes are on the crystal's structure and ground state.", "r²SCAN puts the magnetic metals Cr, Fe and Co too low in energy beside many of their compounds, so one that has been made can seem unstable, most of all where that element is among its competing phases.", "r²SCAN can give a metal moments that are too large, or that the real one lacks, and can choose the wrong order."], "caution": "The crystal's structure or ground state is in some doubt; see the notes after the results.", "structure": {"cell": {"a": 8.687, "c": 3.005}, "sites": [["Ta", "2a", 0, 0, 0], ["Ta", "4g", 0.1753, 0.6753, 0], ["Fe", "2c", 0, 0.5, 0.5], ["Fe", "8j", 0.0697, 0.222, 0.5], ["B", "4g", 0.3814, 0.8814, 0]], "relaxed_in": "r²SCAN", "starting_structure": "a calculated one from the Alexandria database"}, "ground_state": {"method": "r²SCAN", "program": "dft", "energy_above_hull_meV_per_atom": 120, "magnetic_order": "ferrimagnetic", "kind_of_order_is_decided_in_this_method": false}, "notes_on_the_results": {"notes": ["The anisotropy is not settled, since the spins' response to spin–orbit coupling comes out unstable. An unstable response may be the method's fault, or the calculated collinear order may be no minimum.", "The remaining notes are on the crystal's structure and ground state.", "The magnetic order is undecided, since the lowest states are too close to rank with confidence."]}, "run_times": {"this_calculation": ["r²SCAN single point with force-theorem magnetic anisotropy, stopped by an error, 3 runs (20 atoms, 162 k-points, spin-polarised): 54 s to 2.5 min each on 16 vCPUs, summing to 5.2 min."]}}